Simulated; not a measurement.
{"formula": "Ag8GeS6", "space_group": "Pna2_1", "property": "relaxed structure and ground state", "method": {"name": "PBE", "program": "VASP 6.6.1", "in_general": "The crystal is relaxed with density functional theory in VASP, a plane-wave PAW code, using PBE, a GGA functional, with spin. DFT starts from a learned potential's guess (PET-MAD or PET-OMat) where that lies near the starting structure, and from the starting structure too where the guess goes far. A few collinear magnetic orders are tried wherever a moment survives, and the relaxation keeps the starting symmetry unless such an order lowers it. All this is at 0 K, for perfectly ordered crystals, without zero-point energy, spin–orbit coupling, a Hubbard U or long-range dispersion forces. VASP gives the energies, forces and stresses, and our own optimiser moves the atoms and the cell, with the stress corrected for the finite cutoff."}, "structure": {"cell": {"a": 15.289, "b": 7.63, "c": 10.735}, "sites": [["Ag", "4a", 0.0159, 0.0215, 0.0197], ["Ag", "4a", 0.0635, 0.2393, 0.2397], ["Ag", "4a", 0.0656, 0.5698, 0.927], ["Ag", "4a", 0.0902, 0.6225, 0.5915], ["Ag", "4a", 0.1287, 0.2814, 0.7724], ["Ag", "4a", 0.2283, 0.0091, 1], ["Ag", "4a", 0.2323, 0.8831, 0.6004], ["Ag", "4a", 0.2391, 0.6295, 0.8132], ["Ge", "4a", 0.1238, 0.7394, 0.2542], ["S", "4a", 0.0053, 0.7338, 0.1308], ["S", "4a", 0.1126, 0.8137, 0.7728], ["S", "4a", 0.1234, 0.2679, 0.0084], ["S", "4a", 0.1206, 0.5022, 0.3798], ["S", "4a", 0.1263, 0.9794, 0.3776], ["S", "4a", 0.2427, 0.7297, 0.1321]], "relaxed_in": "PBE", "starting_structure": "a measured one from the Crystallography Open Database", "before_relaxation": {"space_group": "Pna2_1", "cell": {"a": 15.149, "b": 7.476, "c": 10.589}, "sites": [["Ag", "4a", 0.0169, 0.0104, 0], ["Ag", "4a", 0.0622, 0.2257, 0.2348], ["Ag", "4a", 0.0677, 0.5617, 0.9165], ["Ag", "4a", 0.0813, 0.5908, 0.5939], ["Ag", "4a", 0.127, 0.2231, 0.7741], ["Ag", "4a", 0.2237, 0, 0.9797], ["Ag", "4a", 0.2273, 0.8842, 0.5822], ["Ag", "4a", 0.2412, 0.6277, 0.8034], ["Ge", "4a", 0.1243, 0.7285, 0.2495], ["S", "4a", 0.0046, 0.73, 0.1295], ["S", "4a", 0.1136, 0.8131, 0.763], ["S", "4a", 0.1224, 0.2668, 0.009], ["S", "4a", 0.1225, 0.49, 0.3725], ["S", "4a", 0.1274, 0.9684, 0.3741], ["S", "4a", 0.2418, 0.7335, 0.1275]]}}, "values": {"volume_Å3_per_atom": 20.87, "density_g_per_cm3": 5.98, "formation_energy_eV_per_atom": -0.136, "band_gap_eV": 0.64, "least_direct_gap_eV": 0.64, "magnetic_order": "none"}, "measured": ["Measured at an unlisted temperature: a = 15.149 Å, b = 7.476 Å and c = 10.589 Å (Eulenberger, Monatshefte für Chemie - Chemical Monthly, 1977; COD 9009692). The relaxed volume is 4.4% larger. In the measured cell, the relaxed fractional coordinates put the farthest atom 0.45 Å from its measured place. One Ag atom's 3 nearest Ag in the measured crystal lie at a mean of 3.14 Å, and in the relaxed one the same atoms lie at a mean of 3.31 Å. One Ag atom's 4 nearest S in the measured crystal lie at a mean of 2.66 Å, and in the relaxed one the same atoms lie at a mean of 2.79 Å. Either the calculation or the measurement may be at fault, since published coordinates are often much less sure than the cell."], "notes_on_the_results": {"notes": ["Relaxed Ag₈GeS₆: space group Pna2_1, 60 atoms in the primitive cell, 20.87 Å³ per atom, 5.98 g/cm³", "Neighbours: Ag1 has 3 S (2 at 2.50 and 1 at 2.66 Å) and 3 Ag (1 at 2.98 and 2 at 3.26 Å). Ag2 has 4 S (2 at 2.65, 1 at 2.66 and 1 at 2.74 Å) and 4 Ag at 2.98 to 3.23 Å [AgS₄ tetrahedron, angles 97 to 118°]. Ag3 has 4 S at 2.59 to 2.94 Å and 4 Ag at 2.92 to 3.31 Å. Ag4 has 3 S (1 at 2.46, 1 at 2.49 and 1 at 3.11 Å, the nearest two 156° apart) and 7 Ag at 2.95 to 3.31 Å [1 more S at 3.49 Å]. Ag5 has 3 S (1 at 2.51, 1 at 2.54 and 1 at 2.55 Å) and 2 Ag at 2.92 and 3.18 Å [AgS₃, with angles of 105, 125 and 128°]. Ag6 has 4 S (3 at 2.55 to 2.65 and 1 at 3.36 Å) and 3 Ag (1 at 3.07, 1 at 3.11 and 1 at 3.26 Å) [AgS₄, with angles of 92 to 133°]. Ag7 has 4 S at 2.57 to 2.98 Å and 3 Ag (1 at 2.95, 1 at 3.00 and 1 at 3.11 Å) [AgS₄, with angles of 86 to 142°]. Ag8 has 2 S at 2.43 and 2.45 Å (171° apart) and 5 Ag at 2.96 to 3.29 Å. Ge has 4 S (2 at 2.24 and 2 at 2.26 Å) [GeS₄ tetrahedron]. S1 and S5 have 1 Ge at 2.24 to 2.26 Å and 4 Ag (3 at 2.45 to 2.68 and 1 at 2.98 to 3.11 Å). S2 has 7 Ag (5 at 2.43 to 2.74 and 2 at 3.36 to 3.42 Å). S3 has 6 Ag at 2.50 to 2.66 Å. S4 has 1 Ge at 2.26 Å and 4 Ag (1 at 2.49, 2 at 2.65 and 1 at 2.94 Å). S6 has 1 Ge at 2.24 Å and 3 Ag (1 at 2.51, 1 at 2.57 and 1 at 2.69 Å). The shortest Ag–Ge distance is 3.69 Å.", "DFT ends in this structure both from the starting structure and from a learned potential's guess.", "Formation energy: −0.136 eV per atom, from fcc Ag (space group Fm-3m), Ge (space group Fd-3m) and orthorhombic S₈ (space group Fddd).", "Magnetism: no moments survive from a start with parallel spins.", "Band gap (PBE): 0.64 eV, direct, at Γ."]}, "run_times": {"this_calculation": ["The learned potential PET-MAD, first guess at the structure, which DFT may not use (60 atoms): 21 s on 4 vCPUs (AMD EPYC).", "VASP, PBE single point, 5 runs (60 atoms): from 15 min (4 k-points, spin-polarised, light settings) to 48 min (16 k-points) on 32 vCPUs, summing to 2.4 h.", "The learned potential PET-OMat, finite-difference Hessian to precondition DFT's relaxation, 2 runs (60 atoms): 24 s each on 4 vCPUs (AMD EPYC).", "VASP, PBE relaxation, 2 runs (60 atoms): 49 min (4 k-points, 8 steps) and 70 min (12 k-points, 5 steps) on 32 vCPUs (AMD EPYC).", "VASP, PBE single point with band energies (60 atoms, 16 k-points, bands at 46 k-points): 1.9 h on 32 vCPUs (AMD EPYC).", "Together these used 200 vCPU-hours."]}}